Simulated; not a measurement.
{"formula": "Sr2Ga3Sn", "space_group": "Fmmm", "property": "plasma frequency and Fermi velocity", "method": {"name": "r²SCAN", "program": "The DFT code and BoltzTraP2 26.3.1", "known_error": "In our tests on 28 metals, its plasma frequencies missed the measured ones by 13% in the median and were mostly too high, most of all in the magnets Fe and FeSn, at 1.7 and 2.6 times the measured."}, "notes": ["BoltzTraP2 interpolated the bands from 129 irreducible k-points. The sums over the Fermi surface are at 300 K, without spin–orbit coupling. The plasma frequency is Drude's, unscreened. All electrons are taken to have one mean free path λ, which isn't calculated. Correlations that make electrons heavier are left out."], "values": {"plasma_frequency_eV": 2.14, "rms_fermi_velocity_1e5_m_per_s": 4.5, "resistivity_times_mean_free_path_1e-16_ohm_m2": 53.1, "lowest_plasma_frequency_eV": 1.84, "highest_plasma_frequency_eV": 2.33, "resistivity_times_mean_free_path_along_best_axis_1e-16_ohm_m2": 46.4, "resistivity_times_mean_free_path_along_worst_axis_1e-16_ohm_m2": 67.4}, "structure": {"cell": {"a": 8.837, "b": 9.64, "c": 15.325}, "sites": [["Sr", "8f", 0.25, 0.25, 0.25], ["Sr", "8h", 0, 0.2446, 0], ["Ga", "8i", 0, 0, 0.3408], ["Ga", "16n", 0.2395, 0, 0.4203], ["Sn", "8i", 0, 0, 0.1675]], "relaxed_in": "r²SCAN", "starting_structure": "a calculated one from the Alexandria database"}, "ground_state": {"method": "r²SCAN", "program": "dft", "energy_above_hull_meV_per_atom": 0, "magnetic_order": "none"}, "notes_on_the_results": {"notes": ["The plasma frequency is 2.33 eV along a, 2.23 along c and 1.84 along b, with a root mean square of 2.14. On their own k-mesh, these sums have 0.24 states per eV and atom at the Fermi level.", "The resistivity times λ is 46.4 × 10⁻¹⁶ Ω m² along a, 49.7 along c and 67.4 along b, with a harmonic mean of 53.1."]}, "run_times": {"this_property": ["r²SCAN single point with band energies, 3 runs (12 atoms, 147 k-points): from 11 s (bands at 50 k-points) to 47 s (bands at 320 k-points) on 16 vCPUs (AMD EPYC), summing to 76 s.", "BoltzTraP2, band interpolation and Boltzmann transport, 2 runs (12 atoms, 5 bands): 3 s (50 irreducible k-points) and 3 s (129 irreducible k-points) on 4 vCPUs (Intel Xeon).", "Together these used 21 vCPU-minutes."]}}